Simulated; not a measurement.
{"formula": "Ba2Pt2Ag", "space_group": "Immm", "property": "electric field gradients and quadrupole couplings", "method": {"name": "r²SCAN", "program": "dft", "known_error": "These runs use's own PAW data, which differ from the ground state's."}, "notes": ["The gradients are for atoms at rest. Vzz is the tensor's principal value of largest size. A coupling is the size of eQVzz/h, for the isotope's tabulated quadrupole moment Q (Stone, IAEA, INDC(NDS)-0833, 2021).", "Spin–orbit coupling is left out, which can move the gradients at and beside Pt. In our tests it moved some heavy elements' by next to nothing, and Bi's in Bi₂Se₃ by over half.", "We haven't compared a gradient at Pt with measurement, so the known error doesn't cover it."], "caution": "Some of these results are doubtful; see the notes after them.", "values": {"sites": {"Ba": {"Vzz_1e21_V_per_m2": 9.3, "asymmetry": 0.83, "isotope": "137Ba", "quadrupole_coupling_size_MHz": 53.1, "highest_NQR_line_MHz": 29.5}, "Pt": {"Vzz_1e21_V_per_m2": 34.0, "asymmetry": 0.78, "Vzz_axis": "along c"}, "Ag": {"Vzz_1e21_V_per_m2": -16.2, "asymmetry": 0.68}}}, "structure": {"cell": {"a": 4.844, "b": 5.736, "c": 9.483}, "sites": [["Ba", "4i", 0, 0, 0.3059], ["Pt", "4g", 0, 0.2531, 0], ["Ag", "2b", 0, 0.5, 0.5]], "relaxed_in": "r²SCAN", "starting_structure": "a calculated one from the Alexandria database"}, "ground_state": {"method": "r²SCAN", "program": "dft", "energy_above_hull_meV_per_atom": 28, "magnetic_order": "none"}, "notes_on_the_results": {"notes": ["By Löwdin's projections in the DFT code, Pt's d orbitals hold 9.17 electrons, and dxy + dx²−y² − (dxz + dyz)/2 − dz² is −0.05, with z along the axis of Vzz. These counts move charge from anions to cations, so they compare only between sites with like neighbours, and to about 0.03 electron. A positive imbalance makes Vzz more positive, but uneven p orbitals, which aren't counted, often outweigh it.", "The gradient at Pt is what is left of large parts that cancel.", "At Ba and Ag, a coarser mesh of k-points may change the gradient by up to a quarter, or by 0.04 × 10²¹ V/m² where it is small.", "Where the asymmetry is near 1, Vzz's sign and axis say little."]}, "run_times": {"this_property": ["r²SCAN single point with electric field gradients (5 atoms, 3,456 k-points): 56 s on 4 vCPUs (Intel Xeon).", "r²SCAN single point with electric field gradients on a coarser k-mesh as a check (5 atoms, 1,568 k-points): 67 s on 4 vCPUs (Intel Xeon).", "r²SCAN single point (5 atoms, 720 k-points): 23 s on 4 vCPUs (AMD EPYC).", "Together these used 9.7 vCPU-minutes."]}}